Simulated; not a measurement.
{"formula": "Tl3Sc2PuTe6", "space_group": "C2/m", "property": "magnetic ordering temperature, exchange couplings and magnons", "method": {"name": "r²SCAN linear response, with a classical Monte Carlo", "program": "The DFT code and UppASD 6.0.2", "known_error": "Our tests had too few crystals with such spins to give its error."}, "notes": ["These values belong to the calculated collinear order, which may well not be the real one, and another order would have others.", "The spins are turned slightly, with all the electrons free to relax, and the energy is mapped on E = −Σ J e·e over pairs of unit vectors, so a positive J favours parallel spins.", "The response is on a k-mesh of 40 points, with 252 empty bands and a smearing of 0.05 eV.", "The Curie–Weiss temperature is much rougher than an ordering temperature, and can have the wrong sign where couplings compete.", "With the same couplings, quantum spins S would have mean-field and Curie–Weiss temperatures (S + 1)/S times as large as these classical ones.", "The remaining notes are on the crystal's structure and ground state.", "A partly filled 5f shell has several states in r²SCAN, and a calculation can end in one that is up to 0.1 eV per atom above the lowest, with another gap and another ranking of the magnetic orders.", "r²SCAN+rVV10 can choose the wrong magnetic order, or give one to a crystal that really has none."], "caution": "Some of these results are doubtful; see the notes after them.", "structure": {"cell": {"a": 7.506, "b": 12.994, "c": 8.391, "beta": 107.35}, "sites": [["Tl", "2a", 0, 0, 0], ["Tl", "4g", 0, 0.34, 0], ["Sc", "4h", 0, 0.1678, 0.5], ["Pu", "2d", 0, 0.5, 0.5], ["Te", "4i", 0.2178, 0, 0.7053], ["Te", "8j", 0.2456, 0.3249, 0.7109]], "relaxed_in": "r²SCAN+rVV10", "starting_structure": "a calculated one from the Alexandria database"}, "values": {"neel_temperature_K": null}, "ground_state": {"method": "r²SCAN+rVV10", "program": "dft", "energy_above_hull_meV_per_atom": 4, "magnetic_order": "antiferromagnetic", "kind_of_order_is_decided_in_this_method": false}, "notes_on_the_results": {"notes": ["Because of the f moments of Pu, none of the figures below is given as a value.", "In this calculation it is an insulator, with a gap of 0.39 eV. That is judged on a k-mesh, between whose points so narrow a gap may close. Its spins are Pu 5.02 μB, with what they induce around them. Spin–orbit coupling is left out, and the functional describes the f moments of Pu badly, so what follows may be far from the truth.", "The chief couplings in meV, each with the first atom's number of such neighbours and how their spins lie: Pu–Pu −0.35 (4 at 7.50 Å, opposed), −0.11 (2 at 7.50 Å, parallel), −0.11 (2 at 8.39 Å, parallel), −0.25 (2 at 9.44 Å, opposed), +0.09 (2 at 10.39 Å, parallel), +0.04 (2 at 10.39 Å, opposed), −0.85 (2 at 12.82 Å, opposed).", "All of one atom's couplings add up to: Pu +1.48 meV. In such a sum each counts as positive where it favours this order. The model fades them out between 7 and 14 Å, and each sum is of the faded ones, though the chief couplings are given whole. Pairs that the crystal's symmetry relates have different couplings in this order, which no Heisenberg model on a rigid lattice would give. One cause may be that the order strains the cell, so that the pairs' lengths differ from those listed by up to 0.02 Å. The couplings are therefore averaged for all but the magnons, and then add up to: Pu +0.96 meV. In the model, parallel spins lie 1.5 meV per spin above this order, with the structure held.", "Cooled in UppASD, the model ends in a spiral or canted state, 0.09 meV per spin below this order. That gain is 15.9% of the cooled state's energy. In that state the Pu–Pu pairs at 7.50 Å that are parallel in this order have a mean cosine of −0.35, and the Pu–Pu pairs at 7.50 Å that are opposed in this order have a mean cosine of −0.54.", "In a classical Monte Carlo (UppASD) the cooled state orders at 2.3 K, against 4.4 K in mean field. That state isn't the collinear order that was calculated. Couplings from small turns may not hold so far from the calculated order, so they suggest only that turning some spins would lower it. The order's stiffness depends on distant couplings, which fade out of the model between 7 and 14 Å, so the Monte Carlo's figure is rough. The Curie–Weiss temperature is −8.3 K for these classical spins.", "In our tests this response put near neighbours' couplings up to about 4 meV too far in favour of the order that it started from. With couplings as weak as these, that can decide whether the order is stable, and raise its temperature and its magnons' energies and speeds.", "The remaining notes are on the crystal's structure and ground state.", "The ground state's moments on plutonium are the spins alone, without the orbital moments that spin–orbit coupling brings. The real moments on plutonium, and their order, may be quite different, or they may vanish.", "The magnetic order is undecided, since the states that were compared may fill their orbitals differently.", "In its magnetic order, a distortion strains the crystal by up to 0.3%, which is averaged out in the structure that is given.", "The ground state's band edges weren't searched for again with spin–orbit coupling, so its gap with that may be too wide.", "In r²SCAN+rVV10, a gap as narrow as this crystal's is often half the real one, or less."]}, "run_times": {"this_property": ["r²SCAN single point (24 atoms, 24 k-points, spin-polarised, light settings): 46 s on 16 vCPUs (Intel Xeon).", "r²SCAN single point with exchange couplings (24 atoms, 40 k-points, spin-polarised): 9.4 min on 32 vCPUs (Intel Xeon).", "UppASD, classical Heisenberg Monte Carlo temperature scan with the model's ground state and spin waves (2 spins and 30 couplings per cell, supercells of some thousands of spins): 54 s on 16 vCPUs (AMD EPYC).", "Together these used 5.5 vCPU-hours."]}}